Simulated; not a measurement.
{"formula": "Hf2ON2", "space_group": "C2/m", "property": "relaxed structure and formation energy", "method": {"name": "r²SCAN", "program": "dft", "known_error": "On compounds other than oxides and halides in our tests, it missed measured formation enthalpies by 0.06 eV per atom and volumes by 1.6% on average. Its competing phases and elements may have used any of our builds. Put on one zero, their energies agreed within 0.13 meV per atom in nine of ten, but about one magnetic run in fifty ended in another state."}, "notes": ["A learned potential took the relaxation's first steps, and DFT finished it. No distortion of lower symmetry was looked for, except any that an order of spins or orbitals brings, so the crystal may be unstable against one.", "The values with spin–orbit coupling rest on a further run, with no atom moved. All the others leave it out.", "The hull is built from a list of measured and predicted phases of these elements, in the same method. Most of those were relaxed by a learned potential and then loosely by DFT, which in a few left the potential's cell as it was.", "In our tests the cohesive energies of 22 transition metals missed by 0.4 eV per atom on average, and a compound carries its elements' errors in proportion.", "A label such as Hf1 counts that element's sites, in the structure's order.", "The formation energy is relative to hcp Hf, O₂ molecules and N₂ molecules.", "The gap in r²SCAN is typically 20 to 30% too narrow, by our tests."], "values": {"formation_energy_eV_per_atom": -2.4, "energy_above_hull_meV_per_atom": 70, "cohesive_energy_eV_per_atom": 7.43, "band_gap_eV": 2.39, "gap_is_direct": false, "least_direct_gap_eV": 2.65, "density_g_per_cm3": 11.24, "volume_Å3_per_atom": 11.85, "magnetic_order": "none", "formation_energy_with_spin_orbit_eV_per_atom": -2.396, "band_gap_with_spin_orbit_eV": 2.39, "least_direct_gap_with_spin_orbit_eV": 2.65, "dimensions_of_bonding": 3, "is_polar": false, "nearest_neighbours_Å": {"Hf–N": 2.05, "Hf–O": 2.18}, "neighbours": {"Hf1": "4 N (1 at 2.12, 2 at 2.24 and 1 at 2.33 Å) and 3 O (2 at 2.18 and 1 at 2.42 Å)", "Hf2": "5 N (1 at 2.10, 2 at 2.11 and 2 at 2.35 Å) and 2 O at 2.21 and 2.68 Å", "Hf3": "4 N (2 at 2.05, 1 at 2.10 and 1 at 2.14 Å) and 2 O at 2.35 Å [HfN₄O₂ octahedron, angles 82 to 105°; 1 more O at 3.13 Å]", "O1": "6 Hf (4 at 2.35 and 2 at 2.68 Å)", "O2": "4 Hf (2 at 2.18, 1 at 2.21 and 1 at 2.42 Å)", "N1": "4 Hf (2 at 2.05, 1 at 2.12 and 1 at 2.33 Å)", "N2": "4 Hf (2 at 2.10 and 2 at 2.11 Å)", "N3": "5 Hf (1 at 2.14, 2 at 2.24 and 2 at 2.35 Å)"}, "shortest_distances_of_other_pairs_Å": {"Hf–Hf": 3.08}, "lowest_mixture_of_other_formulas": [{"formula": "Hf3O3N2", "space_group": "Cmc2_1", "share_of_atoms": 0.533, "formation_energy_eV_per_atom": -2.988, "structure_is_from": "our own calculations"}, {"formula": "Hf3N4", "space_group": "Pnma", "share_of_atoms": 0.467, "formation_energy_eV_per_atom": -1.873, "structure_is_from": "the Materials Project"}], "energy_above_that_mixture_meV_per_atom": 68}, "structure": {"cell": {"a": 13.641, "b": 3.25, "c": 8.151, "beta": 100.35}, "sites": [["Hf", "4i", 0.13, 0, 0.4746], ["Hf", "4i", 0.1951, 0, 0.1313], ["Hf", "4i", 0.4689, 0, 0.1918], ["O", "2a", 0, 0, 0], ["O", "4i", 0.2889, 0, 0.3828], ["N", "4i", 0.0366, 0, 0.6568], ["N", "4i", 0.328, 0, 0.0362], ["N", "4i", 0.3741, 0, 0.7147]], "relaxed_in": "r²SCAN", "before_relaxation": {"source": "a calculated one from the Materials Project", "space_group": "C2/m", "cell": {"a": 13.702, "b": 3.257, "c": 8.177, "beta": 100.46}, "sites": [["Hf", "4i", 0.1292, 0, 0.4746], ["Hf", "4i", 0.1961, 0, 0.1323], ["Hf", "4i", 0.4697, 0, 0.1911], ["O", "2a", 0, 0, 0], ["O", "4i", 0.2902, 0, 0.3826], ["N", "4i", 0.0352, 0, 0.6566], ["N", "4i", 0.3282, 0, 0.0357], ["N", "4i", 0.3734, 0, 0.7145]]}}, "notes_on_the_results": {"notes": ["Through its 3 O and 4 N, Hf1 shares a face with 1 Hf, edges with 7 Hf, and corners with 6 Hf. Through its 2 O and 5 N, Hf2 shares a face with 1 Hf, edges with 8 Hf, and corners with 6 Hf. Through its 2 O and 4 N, Hf3 shares edges with 9 Hf, and corners with 5 Hf (Hf–N/O–Hf 121 to 180°).", "The crystal lies 70 meV per atom above another structure of this formula, one from the Materials Project in space group P1. That structure has a formation energy of −2.470 eV per atom and 12.7 Å³ per atom, and is listed with 40 atoms in its primitive cell. On its own mesh of k-points, that structure's gap is 2.4 eV in r²SCAN.", "No moments survive from a start with parallel spins.", "The band gap is indirect, from a point near k = (0, 0, 0.2) to the zone-boundary point k = (1, 0, 0). The least direct gap lies at a point near k = (0.39, 0, 0.09). Here k is in the reciprocal axes of the conventional cell."]}, "run_times": {"relaxation_and_ground_state": ["The learned potential PET-MAD, first guess at the structure, which DFT may not use (15 atoms): 13 s on 4 vCPUs (AMD EPYC).", "r²SCAN single point, 2 runs (15 atoms): 9 s (36 k-points) and 18 s (60 k-points, spin-polarised) on 4 vCPUs (AMD EPYC).", "r²SCAN single point (15 atoms, 240 k-points): 12 s on 16 vCPUs (AMD EPYC).", "r²SCAN relaxation (15 atoms, 60 k-points, 6 steps): 10 s on 16 vCPUs (AMD EPYC).", "r²SCAN single point with band energies, 2 runs (15 atoms, 60 k-points): 10 s (bands at 67 k-points) and 17 s (bands at 139 k-points) on 16 vCPUs (AMD EPYC).", "r²SCAN single point with band energies (15 atoms, 60 k-points, bands at 22 k-points): 15 s on 4 vCPUs (AMD EPYC).", "r²SCAN+SOC single point with band energies (15 atoms, 36 k-points, bands at 15 k-points): 14 s on 16 vCPUs (AMD EPYC).", "Together these used 20 vCPU-minutes."]}}